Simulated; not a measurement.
{"formula": "NpVF6", "space_group": "Fm-3m", "property": "Mössbauer parameters", "of": {"nucleus": "237Np"}, "method": {"name": "r²SCAN", "program": "dft", "known_error": "In our tests its isomer shifts missed 6 measured ones by 6 mm/s on average, of a range of 92."}, "notes": ["The parameters are for atoms at rest. They are calculated with harder PAW data than usual. Velocities are for the γ ray of 59.54 keV. They are calculated without the U, on the structure and in the magnetic order that r²SCAN+U gave.", "The isomer shift is against NpAl₂, from the density at the nucleus by a straight line that is fitted to the measured shifts of 6 sites. So few sites, of which only one is in a metal, make the known error itself unsure. The one of Np(VI) was missed by 16 mm/s when it was left out of the fit.", "The remaining notes are on the crystal's structure and ground state.", "The ground state's moments on neptunium are the spins alone, without the orbital moments that spin–orbit coupling brings. The real moments on neptunium, and their order, may be quite different, or they may vanish.", "In our tests on five chlorides and bromides, the gap in r²SCAN with a U was up to 1.5 eV too narrow. We have tested no fluoride, whose gap may be several eV too narrow.", "With spin–orbit coupling a gap in r²SCAN+U is usually too narrow, so it needn't be nearer the real one than the gap without.", "r²SCAN+U can choose the wrong magnetic order, or give one to a crystal that really has none."], "caution": "The crystal's structure or ground state is in some doubt; see the notes after the results.", "structure": {"cell": {"a": 8.48}, "sites": [["Np", "4a", 0, 0, 0], ["V", "4b", 0.5, 0.5, 0.5], ["F", "24e", 0.258, 0, 0]], "relaxed_in": "r²SCAN+U (U = 1 eV on Np and 1 eV on V)", "starting_structure": "a calculated one from the Alexandria database"}, "values": {"sites": {"Np": {"isomer_shift_mm_per_s": 2, "quadrupole_coupling_mm_per_s": 0}}}, "ground_state": {"method": "r²SCAN+U", "program": "dft", "energy_above_hull_meV_per_atom": 137, "magnetic_order": "ferromagnetic"}, "notes_on_the_results": {"notes": ["No hyperfine field is given, since at Np it usually comes mostly from the 5f electrons' orbital moment, which needs spin–orbit coupling.", "The remaining notes are on the crystal's structure and ground state.", "The electrons with a U may settle in several states, and this is the lowest that a search found in this cell."]}, "run_times": {"this_property": ["r²SCAN single point, 2 runs (8 atoms, spin-polarised): 9 s (4×4×4 k-mesh) and 14 s (7×7×7 k-mesh) on 4 vCPUs (Intel Xeon).", "r²SCAN single point with electric field gradients (8 atoms, 7×7×7 k-mesh, spin-polarised, 800 eV cutoff): 50 s on 4 vCPUs (Intel Xeon).", "Together these used 4.9 vCPU-minutes."]}}